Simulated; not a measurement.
{"material": "amorphous Al₆₈Mg₂₃Si₉ oxide", "family": "silicate glasses and oxynitrides", "design": {"base": "Al", "second": "Mg", "second_percent": 23, "third": "Si", "third_percent": 9, "fourth": null, "fourth_percent": 0, "nitrogen": 0}, "nominal_atomic_percent": {"Al": 27.98, "Mg": 9.47, "O": 58.85, "Si": 3.7}, "method": "One cell of this glass, which learned potentials quenched from the melt and DFT then relaxed. One cell's values scatter about the glass's. Springs kept the hot anions from pairing. So fast a quench leaves more disorder than a real glass has, and the composition may really crystallise or unmix. VASP then calculated the cells in r²SCAN+rVV10 at one k-point, without spin. A learned potential proposes how the ions follow a strain or a field, and directions in which it slides are pinned. That can leave one cell's modulus a fifth too high. The moduli are Voigt's averages, an upper bound. Neighbours are counted within 1.32 times the cation's usual distance to its three nearest anions, and their means are over the cations. The mean bond length averages each kind of bond's median. The formation energy is from the elements' crystals and molecules, with no correction. The electrons' responses are plain r²SCAN's. The spectrum is of independent electrons on a finer mesh, with the empty bands raised by HSE06's shift. Tauc's line is fitted where α is 30,000 to 200,000 per cm, and no gap is given where it ends well below the cells' lowest transitions. The index is at 633 nm, from ε∞ in a finite field, with that spectrum's dispersion.", "check_against_measurements": {"summary": "Against measurements on dense films and bulk glasses of oxides and oxynitrides, this method's mean error, and its root-mean-square error in a change, were: density 1% low and 5% (45 cases); Young's modulus 18% low and 21% (29 cases); index 1% high and 3% (34 cases); dielectric constant κ 3% low and 37% (76 cases); Tauc gap 13% low and 23% (31 cases, and 1 with no value). Over amorphous materials of all sorts, they were 1% high and 2% for 50 bond lengths, and 1% high and 13% for 53 coordination numbers. No formation energy or thermal conductivity was compared.", "properties": {"density": {"bar": "met", "least_change_taken_as_resolved": "12%"}, "Young's modulus": {"bar": "missed, with an error in a change of 21% (23% among films), against a bar of 11% and 64% for predicting no change", "least_change_taken_as_resolved": "26%"}, "refractive index": {"bar": "missed, with an error in a change of 4.1% among films, against a bar of 3.5% and 19% for predicting no change", "least_change_taken_as_resolved": "7%"}, "dielectric constant κ": {"bar": "missed, with an error in a change of 37% (45% among films), against a bar of 15% and 90% for predicting no change", "least_change_taken_as_resolved": "45%"}, "Tauc gap": {"bar": "missed, with an error in a change of 23%, against a bar of 9% and 39% for predicting no change", "least_change_taken_as_resolved": "26%"}, "mean bond length": {"bar": "missed, with an error in a change of 2.7% among films, against a bar of 2% and 22% for predicting no change", "least_change_taken_as_resolved": "4%"}, "mean coordination number": {"bar": "missed, with an error in a change of 13% (15% among films), against a bar of 10% and 69% for predicting no change", "least_change_taken_as_resolved": "17%"}}}, "atoms_in_the_cell": {"Al": 28, "Mg": 9, "O": 59, "Si": 4}, "density_g_per_cm3": 3.043, "youngs_modulus_gpa": 138.816, "mean_coordination": 4.463, "mean_bond_length_angstrom": 1.836, "formation_energy_ev_per_atom": -3.143, "bulk_modulus_gpa": 99.662, "shear_modulus_gpa": 54.744, "failures": [], "structure_from_the_learned_potential": {"cubic_cell_side_angstrom": 10.358, "positions_angstrom": {"Al": [[10.06, 1.38, 4.701], [2.648, 6.148, 0.094], [5.621, 9.668, 9.212], [8.35, 7.041, 5.198], [5.476, 4.857, 10.293], [8.968, 3.976, 4.082], [4.959, 0.129, 3.058], [5.431, 7.754, 4.745], [6.012, 5.432, 3.241], [2.144, 1.073, 6.984], [1.439, 4.373, 2.758], [6.788, 8.821, 1.651], [7.927, 10.232, 6.895], [6.155, 3.209, 5.464], [0.82, 0.26, 1.519], [2.122, 8.727, 8.747], [3.561, 8.864, 0.816], [8.677, 4.214, 9.867], [0.08, 3.715, 6.764], [9.639, 2.569, 1.637], [2.925, 7.121, 3.185], [8.618, 9.974, 9.897], [2.04, 5.74, 7.443], [2.426, 9.902, 4.765], [10.191, 7.313, 0.266], [6.764, 7.558, 7.24], [2.763, 1.986, 2.707], [4.868, 0.655, 6.482]], "Mg": [[8.724, 5.905, 2.242], [0.151, 1.291, 8.904], [7.587, 6.922, 9.977], [4.33, 7.178, 8.124], [3.495, 4.739, 4.767], [7.448, 0.678, 3.989], [6.566, 3.014, 1.966], [0.67, 6.683, 4.897], [4.26, 3.647, 7.805]], "O": [[1.122, 1.945, 1.97], [0.615, 5.4, 6.542], [4.475, 6.593, 3.778], [7.556, 4.461, 3.029], [9.823, 0.584, 0.44], [3.402, 4.984, 6.706], [6.136, 10.248, 7.544], [7.062, 5.062, 9.484], [6.105, 3.883, 7.175], [5.463, 4.741, 1.654], [10.23, 3.126, 5.136], [8.146, 3.018, 0.721], [8.77, 0.397, 8.345], [1.827, 4.955, 9.041], [7.903, 8.51, 6.381], [5.3, 4.194, 4.373], [8.061, 9.374, 2.801], [8.681, 0.627, 5.516], [3.999, 2.112, 1.516], [0.028, 3.215, 10.133], [2.023, 4.64, 1.034], [1.894, 5.791, 3.664], [6.254, 7.877, 8.847], [0.979, 2.435, 7.524], [3.102, 7.251, 1.459], [9.666, 8.15, 4.595], [3.265, 0.484, 3.479], [5.003, 9.215, 1.772], [3.868, 8.708, 9.408], [0.219, 10.054, 3.075], [7.756, 6.106, 6.862], [7.847, 3.787, 5.586], [3.399, 10.05, 6.221], [2.487, 2.417, 9.806], [5.247, 7.425, 6.439], [4.883, 3.3, 9.672], [5.527, 9.44, 4.361], [2.194, 8.265, 4.257], [4.205, 5.904, 9.633], [10.014, 7.644, 2.021], [4.648, 0.692, 9.741], [9.32, 5.743, 4.425], [8.918, 3.954, 7.956], [1.428, 7.449, 9.935], [7.131, 7.125, 1.489], [6.97, 9.781, 0.123], [2.409, 7.434, 7.571], [2.171, 9.846, 0.874], [8.998, 1.987, 3.276], [9.343, 5.763, 0.197], [10.09, 4.169, 2.501], [1.508, 10.282, 8.271], [5.981, 1.51, 5.416], [6.875, 6.844, 4.251], [9.086, 8.302, 9.755], [1.235, 0.72, 5.371], [6.199, 1.249, 2.673], [2.548, 3.376, 3.672], [3.756, 1.925, 7.121]], "Si": [[1.561, 3.716, 10.059], [9.565, 8.792, 3.12], [7.613, 4.489, 7.083], [4.048, 2.043, 10.28]]}}, "structure_relaxed_by_dft": {"cubic_cell_side_angstrom": 10.348, "positions_angstrom": {"Al": [[10.052, 1.375, 4.693], [2.649, 6.14, 0.094], [5.617, 9.652, 9.203], [8.344, 7.023, 5.196], [5.476, 4.857, 10.285], [8.962, 3.963, 4.076], [4.954, 0.134, 3.047], [5.431, 7.739, 4.732], [6.006, 5.419, 3.241], [2.142, 1.08, 6.988], [1.434, 4.367, 2.752], [6.774, 8.804, 1.656], [7.923, 10.225, 6.888], [6.148, 3.205, 5.464], [0.819, 0.263, 1.524], [2.12, 8.718, 8.725], [3.554, 8.854, 0.809], [8.669, 4.205, 9.856], [0.073, 3.709, 6.757], [9.624, 2.561, 1.629], [2.921, 7.116, 3.179], [8.604, 9.972, 9.895], [2.022, 5.739, 7.428], [2.431, 9.895, 4.774], [10.187, 7.305, 0.265], [6.759, 7.553, 7.235], [2.763, 1.983, 2.709], [4.863, 0.672, 6.504]], "Mg": [[8.71, 5.893, 2.24], [0.144, 1.292, 8.898], [7.594, 6.916, 9.965], [4.319, 7.168, 8.101], [3.489, 4.743, 4.756], [7.446, 0.669, 3.982], [6.57, 3.009, 1.964], [0.667, 6.678, 4.892], [4.245, 3.663, 7.807]], "O": [[1.122, 1.951, 1.967], [0.594, 5.397, 6.537], [4.469, 6.577, 3.771], [7.547, 4.448, 3.029], [9.805, 0.593, 0.455], [3.383, 4.982, 6.69], [6.136, 10.231, 7.538], [7.059, 5.06, 9.466], [6.087, 3.882, 7.171], [5.456, 4.734, 1.653], [10.227, 3.12, 5.126], [8.132, 3.014, 0.715], [8.762, 0.399, 8.341], [1.825, 4.957, 9.027], [7.902, 8.503, 6.376], [5.29, 4.191, 4.377], [8.054, 9.364, 2.793], [8.677, 0.622, 5.509], [3.995, 2.09, 1.515], [0.025, 3.204, 10.123], [2.012, 4.641, 1.031], [1.884, 5.791, 3.651], [6.242, 7.859, 8.845], [0.972, 2.433, 7.522], [3.109, 7.239, 1.454], [9.654, 8.14, 4.594], [3.269, 0.492, 3.494], [4.994, 9.211, 1.757], [3.86, 8.694, 9.393], [0.216, 10.057, 3.084], [7.751, 6.1, 6.855], [7.842, 3.78, 5.588], [3.403, 10.047, 6.23], [2.489, 2.42, 9.791], [5.245, 7.417, 6.427], [4.888, 3.297, 9.668], [5.543, 9.413, 4.319], [2.198, 8.264, 4.25], [4.2, 5.892, 9.613], [10.005, 7.636, 2.02], [4.642, 0.686, 9.71], [9.313, 5.734, 4.412], [8.91, 3.945, 7.954], [1.436, 7.443, 9.924], [7.127, 7.111, 1.485], [6.959, 9.761, 0.123], [2.401, 7.429, 7.551], [2.173, 9.845, 0.885], [8.986, 1.99, 3.274], [9.337, 5.757, 0.192], [10.074, 4.164, 2.492], [1.505, 10.279, 8.27], [5.972, 1.503, 5.419], [6.87, 6.822, 4.245], [9.085, 8.303, 9.753], [1.236, 0.719, 5.376], [6.2, 1.252, 2.673], [2.551, 3.379, 3.667], [3.745, 1.943, 7.119]], "Si": [[1.556, 3.715, 10.042], [9.556, 8.786, 3.122], [7.598, 4.485, 7.091], [4.048, 2.035, 10.265]]}}, "run_times": ["melt and quench on the learned potential PET-MAD-S 1.6 (with VASP's single points, to correct its pressure), 6 runs (99 to 102 atoms): 5,432 to 6,591 s each on 4 vCPUs (AMD EPYC).", "r²SCAN+rVV10 relaxation in VASP, 6 runs (99 to 102 atoms): 184 to 314 s each on 16 vCPUs (AMD EPYC).", "r²SCAN response to a field in VASP, 4 runs (99 to 102 atoms): 720 to 1,007 s each on 16 vCPUs (AMD EPYC).", "r²SCAN+rVV10 force constants in VASP, 4 runs (99 to 102 atoms): 341 to 611 s each on 16 vCPUs (AMD EPYC).", "r²SCAN+rVV10 elastic constants in VASP, 6 runs (99 to 102 atoms): 619 to 998 s each on 16 vCPUs (AMD EPYC).", "HSE06 levels in VASP, 4 runs (99 to 102 atoms): 85 to 143 s each on 16 vCPUs (AMD EPYC, Intel Xeon).", "r²SCAN optical spectrum in VASP, 4 runs (99 to 102 atoms): 300 to 594 s each on 16 vCPUs (AMD EPYC)."]}